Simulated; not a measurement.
{"material": "amorphous B₅₁N₄₁H₈ at 2.849 g/cm³", "nominal_atomic_percent": {"B": 51.0, "H": 8.0, "N": 41.0}, "how_its_cells_were_made": "Learned potentials (NEPs) cooled 6 melts of about 105 atoms (starting temperature 4000 K) at 35 to 560 K/ps, at the stated density. Of several coolings of each, the amorphous one of lowest energy was annealed by the learned potential PET-MAD. The amorphous ones were 3 from NEP89. VASP, in r²SCAN+rVV10 without spin, then relaxed each glass's atoms at 0 K. Springs hindered gas molecules from forming while it was hot. The density is an input. So fast a quench leaves far more dangling bonds than a real film has, and the composition may really crystallise or unmix.", "cell": "Number 2 of 3. One cell's values scatter about the glass's.", "atoms_in_the_cell": {"B": 55, "H": 9, "N": 44}, "structure": {"method": "A learned potential's quench, last relaxed in r²SCAN+rVV10 by our DFT code.", "cubic_cell_side_angstrom": 8.925, "positions_angstrom": {"B": [[7.39, 6.57, 2.33], [1.81, 7.93, 3.61], [0.31, 2.98, 3.8], [5.87, 6.39, 2.77], [0.86, 8.84, 6.08], [4.35, 5.37, 5.55], [4.55, 4.26, 3.84], [3.84, 3.04, 6.11], [0.36, 6.48, 6.02], [2.78, 7.77, 8.6], [3.88, 1.0, 0.46], [4.37, 1.52, 2.85], [0.2, 6.48, 0.44], [3.01, 0.02, 4.79], [2.39, 3.18, 3.7], [1.17, 2.94, 1.82], [5.19, 7.69, 6.14], [6.95, 2.04, 3.48], [6.04, 2.12, 1.04], [2.13, 4.77, 5.76], [3.41, 5.89, 0.59], [2.69, 7.16, 6.55], [2.48, 3.09, 8.34], [7.38, 8.63, 1.11], [6.23, 3.41, 5.77], [5.17, 7.24, 8.57], [3.84, 8.04, 1.94], [3.47, 6.18, 7.82], [5.53, 8.6, 3.78], [8.24, 3.32, 1.62], [8.03, 1.68, 5.66], [0.86, 8.6, 1.32], [7.46, 8.21, 5.55], [3.48, 3.65, 1.6], [3.65, 6.63, 3.45], [2.1, 6.44, 1.39], [4.12, 0.24, 7.07], [6.87, 5.83, 5.75], [4.3, 4.66, 8.35], [8.41, 5.3, 8.23], [8.65, 4.08, 5.97], [0.15, 2.55, 7.92], [0.57, 5.26, 2.72], [1.92, 0.92, 7.4], [5.67, 5.0, 1.66], [6.48, 6.36, 0.41], [8.35, 0.38, 2.54], [6.69, 0.39, 2.76], [5.45, 5.71, 7.72], [7.13, 3.69, 8.16], [5.43, 1.1, 5.28], [1.53, 2.35, 5.89], [5.11, 2.36, 7.66], [7.24, 4.51, 3.71], [8.58, 1.98, 0.45]], "H": [[1.55, 1.09, 3.19], [1.32, 7.01, 4.21], [8.24, 1.83, 7.15], [8.35, 4.42, 1.25], [8.33, 6.26, 4.04], [6.48, 0.06, 0.45], [6.22, 8.91, 7.65], [0.88, 0.32, 7.68], [6.52, 4.35, 1.28]], "N": [[1.23, 4.1, 3.24], [8.17, 5.65, 3.23], [4.84, 3.86, 5.34], [0.69, 8.56, 2.74], [8.53, 3.92, 7.57], [3.1, 0.34, 8.19], [4.55, 1.57, 6.47], [1.54, 2.39, 7.46], [2.32, 3.17, 0.86], [1.46, 7.62, 0.42], [1.26, 7.48, 6.37], [1.96, 0.87, 5.78], [5.82, 4.88, 3.23], [7.26, 2.75, 0.56], [5.0, 1.84, 0.11], [2.68, 7.22, 2.57], [6.95, 5.32, 8.31], [7.26, 4.47, 5.33], [4.34, 4.66, 0.99], [6.05, 8.51, 5.25], [7.86, 3.17, 3.13], [8.43, 0.28, 5.67], [3.11, 5.68, 6.43], [3.72, 0.62, 1.81], [4.38, 0.78, 4.16], [3.69, 3.48, 7.66], [0.86, 5.77, 1.52], [3.66, 5.45, 4.19], [6.23, 3.1, 7.23], [6.64, 2.04, 5.01], [7.87, 6.84, 5.77], [4.85, 7.41, 3.09], [5.51, 6.18, 6.12], [0.15, 2.73, 5.32], [5.87, 1.78, 2.45], [1.42, 2.09, 3.14], [4.01, 7.36, 0.59], [5.38, 8.35, 7.54], [7.72, 7.12, 1.0], [3.75, 3.18, 2.98], [2.52, 3.31, 5.33], [0.77, 5.13, 5.78], [8.64, 0.61, 1.01], [3.69, 8.12, 5.96]]}}, "density": {"method": "It's an input.", "g_per_cm3": 2.85}, "pressure": {"method": "The static pressure at that density, in r²SCAN+rVV10 by our DFT code.", "known_error": "It was within 1.5 GPa of VASP's in 19 films. It depends on the quench, and isn't a prediction of a deposited film's stress.", "gpa": 9.8}, "thermal_conductivity": {"method": "Calculated by the harmonic theory of Allen and Feldman, in r²SCAN+rVV10 without spin, by our plane-wave PAW DFT code. That relaxed the cell's atoms again at its volume, to 0.003 eV/Å, and found its force constants by perturbation theory, at 500 eV and the k-point (¼, ¼, ¼). They were interpolated to 4×4×4 wavevectors, with the long-ranged forces of the Born charges. A mode's diffusivity sums its couplings to the others by the heat flux, and we gave that sum's delta function a Gaussian's standard deviation of 2.4 meV, which is four spacings of the lower half of the modes. The modes have Bose–Einstein statistics, and the structure is frozen at every temperature. Anharmonicity, the long free paths of sound waves, any electrons' heat and a film's interfaces are left out.", "known_error": "It failed its check, and can read far too low. For 17 films of silicon nitride, silicon and carbon at room temperature, it gave a median 0.7 of the measured value, and 0.4 to 1.0 for eight in ten. It told them apart no better than one constant does. Hydrogenated silicon came out at a third of the measured value, and a bulk diamond-like carbon at under a tenth. Three carbon films read 0.8 to 1.5 at room temperature, and 0.4 to 0.9 at 100 K.", "cautions": ["Some of these results are doubtful; see the notes after them."], "at_300_k_w_per_m_k": 1.97, "along_x_y_and_z_at_300_k_w_per_m_k": [2.21, 1.84, 1.86], "by_temperature_w_per_m_k": {"100 K": 0.449, "150 K": 0.852, "200 K": 1.27, "250 K": 1.64, "300 K": 1.97, "400 K": 2.45, "500 K": 2.78, "600 K": 2.99}, "notes_on_the_results": {"cautions": ["In this cell, halving or doubling the Gaussian changes the value at 100 K by 31%."]}}, "dielectric_response": {"method": "Perturbation theory in r²SCAN+rVV10 by our DFT code, on a shifted 2×2×2 mesh, with the ions' part from the harmonic modes at Γ. One soft mode can dominate that part in a cell.", "known_error": "These weren't checked against measurements, and defect levels in a quenched cell's gap can inflate them. In 16 cells the electronic constant was a median 7% above that of a method in VASP, and the static one 11%.", "electronic_dielectric_constant": 5.14, "static_dielectric_constant": 8.93, "mean_born_charges_e": {"B": 1.69, "H": -0.08, "N": -2.09}}, "notes_on_the_results": {"remarks": ["3 of the 6 melts ended with crystallites or stacked layers, and are left out."]}, "run_times": ["r²SCAN+rVV10 relaxation, perturbation theory with a field and Allen–Feldman sums in our DFT code (108 atoms): 422 s on 16 vCPUs (AMD EPYC)."]}